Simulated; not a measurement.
{"formula": "CsAuSe2", "space_group": "Cmcm", "property": "relaxed structure and formation energy", "method": {"name": "r²SCAN+rVV10", "program": "dft"}, "notes": ["A learned potential took the relaxation's first steps, and DFT finished it. No distortion of lower symmetry was looked for, except any that an order of spins or orbitals brings, so the crystal may be unstable against one.", "The values with spin–orbit coupling rest on a further run, with no atom moved. All the others leave it out.", "The hull is built from a list of measured and predicted phases of these elements, in the same method. Most of those were relaxed by a learned potential and then loosely by DFT, which in a few left the potential's cell as it was.", "In our tests the cohesive energies of 22 transition metals missed by 0.4 eV per atom on average, and a compound carries its elements' errors in proportion.", "The formation energy is relative to bcc Cs, fcc Au and trigonal Se."], "caution": "Some of these results are doubtful; see the notes after them.", "values": {"formation_energy_eV_per_atom": -0.649, "energy_above_hull_meV_per_atom": 65, "cohesive_energy_eV_per_atom": 3.15, "band_gap_eV": 1.04, "gap_is_direct": false, "least_direct_gap_eV": 1.28, "density_g_per_cm3": 5.0, "volume_Å3_per_atom": 40.52, "magnetic_order": "none", "formation_energy_with_spin_orbit_eV_per_atom": -0.657, "band_gap_with_spin_orbit_eV": 1.04, "least_direct_gap_with_spin_orbit_eV": 1.27, "dimensions_of_bonding": 3, "is_polar": false, "nearest_neighbours_Å": {"Au–Se": 2.47, "Cs–Se": 3.62}, "neighbours": {"Cs": "6 Se (2 at 3.62 and 4 at 3.71 Å)", "Au": "4 Se (2 at 2.47 and 2 at 2.48 Å) [AuSe₄ square, angles 84 to 97°]", "Se": "2 Au at 2.47 and 2.48 Å (96° apart) and 3 Cs (1 at 3.62 and 2 at 3.71 Å)"}, "shortest_distances_of_other_pairs_Å": {"Au–Au": 3.68, "Cs–Au": 3.85}, "lowest_mixture_of_other_formulas": [{"formula": "Cs2Au2Se3", "space_group": "C2/c", "share_of_atoms": 0.583, "formation_energy_eV_per_atom": -0.765, "structure_is_from": "the Materials Project"}, {"formula": "CsAuSe3", "space_group": "C2/c", "share_of_atoms": 0.417, "formation_energy_eV_per_atom": -0.564, "structure_is_from": "the Materials Project"}], "energy_above_that_mixture_meV_per_atom": 32}, "structure": {"cell": {"a": 6.383, "b": 13.811, "c": 7.354}, "sites": [["Cs", "4c", 0, 0.1548, 0.25], ["Au", "4c", 0, 0.4984, 0.25], ["Se", "8f", 0, 0.3799, 0.5021]], "relaxed_in": "r²SCAN+rVV10", "before_relaxation": {"source": "a calculated one from the Alexandria database", "space_group": "Cmcm", "cell": {"a": 6.451, "b": 14.557, "c": 7.478}, "sites": [["Cs", "4c", 0, 0.1624, 0.25], ["Au", "4c", 0, 0.4984, 0.25], ["Se", "8f", 0, 0.3852, 0.5023]]}}, "notes_on_the_results": {"notes": ["Through its 4 Se, Au shares edges with 2 Au. That count leaves out Cs.", "The crystal lies 65 meV per atom above another structure of this formula, one built by analogy with a form of KAuSe₂, in space group P4/mbm. That structure has a formation energy of −0.714 eV per atom and 31.5 Å³ per atom, and is listed with 8 atoms in its primitive cell. On its own mesh of k-points, that structure's gap is 1.1 eV in r²SCAN+rVV10.", "No moments survive from a start with parallel spins.", "The band gap is indirect, from a point near k = (0.37, 0, 0) to the zone-boundary point k = (0, 1, 0.5). The least direct gap lies at a point near k = (0, 1, 0.45). Here k is in the reciprocal axes of the conventional cell.", "At its size, the gap in r²SCAN+rVV10 is typically 20 to 40% too narrow, by our tests, and can be under half the real one."], "on_the_method": {"known_error": "On compounds with a large volume per atom in our tests, it missed measured formation enthalpies by 0.06 eV per atom and volumes by 1.7% on average. Its competing phases and elements may have used any of our builds. Put on one zero, their energies agreed within 0.13 meV per atom in nine of ten, but about one magnetic run in fifty ended in another state."}}, "run_times": {"relaxation_and_ground_state": ["The learned potential PET-MAD, first guess at the structure, which DFT may not use (8 atoms): 20 s on 4 vCPUs (Intel Xeon).", "r²SCAN+rVV10 single point, 2 runs (8 atoms): 11 s (3×3×3 k-mesh) and 20 s (36 k-points, spin-polarised) on 4 vCPUs (Intel Xeon).", "r²SCAN+rVV10 relaxation, 2 runs (8 atoms, 36 k-points): 15 s (2 steps) and 26 s (7 steps) on 4 vCPUs (Intel Xeon).", "r²SCAN+rVV10 relaxation (8 atoms, 144 k-points, 5 steps): 16 s on 16 vCPUs (Intel Xeon).", "r²SCAN+rVV10 single point with band energies, 5 runs (8 atoms, 36 k-points): from 14 s (bands at 7 k-points) to 35 s (bands at 50 k-points) on 4 vCPUs (Intel Xeon), summing to 1.7 min.", "r²SCAN+rVV10+SOC single point with band energies (8 atoms, 3×3×3 k-mesh, bands at 12 k-points): 12 s on 16 vCPUs (Intel Xeon).", "Together these used 20 vCPU-minutes."]}}